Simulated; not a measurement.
{"formula": "Ca3Ag2Au", "space_group": "Cmmm", "property": "Bader charges", "method": {"name": "r²SCAN, with Bader's analysis of the density", "program": "our DFT code", "known_error": "In our tests on over 100 crystals, our DFT code's and VASP's mean charges of an element differed by 0.01 e in the median, and by about 0.3 e at most, in perchlorates, where our DFT code's match a calculation with all the electrons."}, "notes": ["A Bader charge is not an oxidation state: in a salt it's usually smaller, and in an alloy it also counts how the atoms share the space.", "Our own script averages the atoms' charges, and gives any maximum of the density on a bond between two like atoms of a non-metal or metalloid to those atoms.", "Electrons between the atoms, as in an electride, count as an atom's unless the density has a maximum there.", "The values leave out spin–orbit coupling."], "structure": {"cell": {"a": 5.171, "b": 15.603, "c": 3.644}, "sites": [["Ca", "2a", 0, 0, 0], ["Ca", "4i", 0, 0.3391, 0], ["Ag", "4j", 0, 0.1737, 0.5], ["Au", "2c", 0.5, 0, 0.5]], "relaxed_in": "r²SCAN", "starting_structure": "a calculated one from the Alexandria database"}, "values": {"mean_charges_e": {"Ca": 1.35, "Ag": -1.22, "Au": -1.62}, "mean_basin_volumes_Å3": {"Ca": 14.7, "Ag": 33.4, "Au": 36.2}}, "ground_state": {"method": "r²SCAN", "program": "our DFT code", "energy_above_hull_meV_per_atom": 31, "magnetic_order": "none"}, "run_times": {"this_property": ["Our DFT code, r²SCAN single point with Bader charges (6 atoms, 640 k-points): 26 s on 4 vCPUs (AMD EPYC)."]}}